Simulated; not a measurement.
{"formula": "WS2", "space_group": "P6_3/mmc", "property": "a dopant's or impurity's charge states, levels and formation energy", "of": {"defect": "Re on W's site"}, "series": ["Guests on W's site in WS2 (P6_3/mmc)", "Re on W's site in different crystals"], "results": {"r²SCAN+rVV10": {"method": {"name": "r²SCAN+rVV10 supercell at one k-point, searched from several starting structures in PBEsol, corrected for its size, and set against HSE06's band edges, with the energies of the states that are stable or nearly so from a larger supercell of 114 atoms at four k-points", "program": "VASP 6.6.1 for the supercells and the alignment of the band edges, and our DFT code for the host's permittivities, gap in HSE06 and competing phases, with our own scripts for the search, the relaxations and the size correction", "known_error": "As it's run here, against 33 measured levels of 4d and 5d metals on a site (21 in Si or Ge), this method was 0.18 eV off on average, or 14% of the gap (35% at worst), and mostly too high, where guessing mid-gap is 26% off. Any that it didn't find in the gap (5) count as at its edge. That passed our mark. The tests of the method as it's run here weren't blind: the calculation, and our rules for which values count, were refined after results on those cases had been seen, though nothing was fitted to them. Formation energies were checked only for 8 interstitial 3d metals in Si, and were 0.43 eV (16%) from measured ones on average, and mostly too low.", "formation_energies": "They are VASP's, all raised by 0.01 eV, which is our DFT code's difference from it on single points at a charge of +1, each with its own elements. That is because VASP's PAW files here are lighter."}, "values": {"host_band_gap_in_HSE06_eV": 1.58, "stable_charges": [1, 0, -1], "transition_levels": [{"charges": "+1/0", "above_valence_band_eV": 1.14, "below_conduction_band_eV": 0.44}, {"charges": "0/-1", "above_valence_band_eV": 1.47, "below_conduction_band_eV": 0.11}], "formation_energy_with_fermi_level_at_valence_band_top_eV": {"+1": 0.76, "0": 1.89, "-1": 3.36}, "formation_energy_with_fermi_level_in_mid_gap_eV": 1.55, "growth_for_these_energies": {"chemical_potentials_from_elements_at_0_K_eV": {"Re": 0.0, "W": 0.0}}, "unpaired_electrons": {"+1": 0, "0": 1, "-1": 0}, "capture_of_a_carrier": {"check_of_the_relaxation_energy": {"method": "r²SCAN+rVV10 in VASP, on its own structures, corrected for each cell's size", "in_the_first_supercell_at_one_k_point_eV": 0.21, "in_114_atoms_with_four_k_points_eV": 0.22}, "charge_before": 0, "captures": "hole", "zero_phonon_line_eV": 1.14, "relaxation_energy_eV": 0.21, "mean_phonon_energy_meV": 20, "huang_rhys_factor": 10.5, "classical_barrier_to_nonradiative_capture_eV": 1.01, "emission_peak_if_radiative_eV": 0.92, "emission_width_at_300_K_eV": 0.25}}, "bader_charges": {"method": "Bader's partition of r²SCAN+rVV10's density in our DFT code, on VASP's structures and spins, in units of e. They are usually much smaller than formal charges.", "by_the_cell's_charge": {"+1": {"guest": 1.04, "atom_that_it_replaces": 1.46, "nearest_neighbours": [{"element": "S", "count": 6, "mean_charge": -0.63, "in_the_perfect_crystal": -0.73}]}, "0": {"guest": 1.02, "atom_that_it_replaces": 1.46, "nearest_neighbours": [{"element": "S", "count": 6, "mean_charge": -0.67, "in_the_perfect_crystal": -0.73}]}, "−1": {"guest": 0.95, "atom_that_it_replaces": 1.46, "nearest_neighbours": [{"element": "S", "count": 6, "mean_charge": -0.7, "in_the_perfect_crystal": -0.73}]}}}, "second_code": {"method": "Our DFT code repeated the stable states in r²SCAN+rVV10 as single points on VASP's structures and spins, with its own PAW files and its own energies of the elements. It then searched each for a lower electronic state, with the spin free and the atoms held. The structures, the band edges, any change in a larger supercell and any hydrogen-like estimate are taken from the first calculation, so those aren't checked.", "levels_above_valence_band": {"(+1/0)": {"VASP_eV": 1.14, "dft_eV": 1.13, "difference_as_percent_of_the_gap": -0.4}, "(0/−1)": {"VASP_eV": 1.47, "dft_eV": 1.46, "difference_as_percent_of_the_gap": -0.7}}, "formation_energy_from_the_elements_in_mid_gap": {"VASP_eV": 1.54, "dft_eV": 1.55, "difference_as_percent": 0.5}, "search_by_charge": {"+1": "It found no state more than 0.05 eV lower.", "0": "It found no state more than 0.05 eV lower.", "−1": "It found no state more than 0.05 eV lower."}}, "g0w0": {"method": "Our DFT code ran G₀W₀ from r²SCAN, without spin–orbit coupling, on the host's own cell, with a k-mesh of 5×5×2, and on the defect's closed shells, with the supercell's 54 sites and one k-point. A closed shell's quasiparticle gives the level with the atoms held, and our own code corrects that for the cell's size, taking its charge as a point. It also adds the change that treating the layers as dielectric slabs makes to r²SCAN+rVV10's level in that cell. VASP's energy of the relaxation that follows is added where an electron leaves, and subtracted where one arrives. A level that takes several electrons at once is the mean of its steps. These levels weren't converged in the cell's size or checked against measurements, and a d or f level can depend strongly on the functional from which G₀W₀ starts.", "host's_gap_eV": 1.58, "levels": {"(+1/0)": {"r²SCAN+rVV10's_level_as_percent_of_HSE06's_gap": 72, "G₀W₀'s_level_above_its_valence_band_eV": 1.07, "as_percent_of_its_gap": 68, "steps": [{"from_charge": 1, "to_charge": 0, "G₀W₀'s_level_with_the_atoms_held_eV": 1.19, "r²SCAN+rVV10's_relaxation_energy_eV": 0.13, "change_in_a_larger_supercell_eV": 0.01}]}, "(0/−1)": {"r²SCAN+rVV10's_level_as_percent_of_HSE06's_gap": 93, "G₀W₀'s_level_above_its_valence_band_eV": 1.56, "as_percent_of_its_gap": 99, "steps": [{"from_charge": -1, "to_charge": 0, "G₀W₀'s_level_with_the_atoms_held_eV": 1.42, "r²SCAN+rVV10's_relaxation_energy_eV": 0.18, "change_in_a_larger_supercell_eV": -0.04}]}}}}, "HSE06": {"method": {"name": "HSE06 supercell at one k-point, with the atoms relaxed from where r²SCAN+rVV10 left them after a search in PBEsol, and corrected for its size, with r²SCAN+rVV10's changes of energy in a larger supercell of 114 atoms at four k-points", "program": "Our DFT code, after the semilocal runs in VASP 6.6.1, with our own scripts for the search, the relaxations and the size correction", "known_error": "As it's run here, against 33 measured levels of 4d and 5d metals on a site (21 in Si or Ge), this method was 0.12 eV off on average, or 10% of the gap (32% at worst), and mostly too high, where guessing mid-gap is 26% off. Any that it didn't find in the gap (6) count as at its edge. That passed our mark. The tests of the method as it's run here weren't blind: the calculation, and our rules for which values count, were refined after results on those cases had been seen, though nothing was fitted to them."}, "values": {"host_band_gap_eV": 1.59, "stable_charges": [1, 0, -1], "transition_levels": [{"charges": "+1/0", "above_valence_band_eV": 1.04, "below_conduction_band_eV": 0.55}, {"charges": "0/-1", "above_valence_band_eV": 1.37, "below_conduction_band_eV": 0.22}], "capture_of_a_carrier": {"check_of_the_relaxation_energy": {"method": "r²SCAN+rVV10 in VASP, on its own structures, corrected for each cell's size", "in_the_first_supercell_at_one_k_point_eV": 0.21, "in_114_atoms_with_four_k_points_eV": 0.22}, "charge_before": 0, "captures": "hole", "zero_phonon_line_eV": 1.04, "relaxation_energy_eV": 0.26, "mean_phonon_energy_meV": 21, "huang_rhys_factor": 12.4, "classical_barrier_to_nonradiative_capture_eV": 0.6, "emission_peak_if_radiative_eV": 0.78, "emission_width_at_300_K_eV": 0.28}}}, "DD-RSH-CAM": {"method": {"name": "DD-RSH-CAM supercell at one k-point, with the atoms relaxed from where r²SCAN+rVV10 left them after a search in PBEsol, and corrected for its size, with r²SCAN+rVV10's changes of energy in a larger supercell of 114 atoms at four k-points", "program": "Our DFT code, after the semilocal runs in VASP 6.6.1, with our own scripts for the search, the relaxations and the size correction", "known_error": "As it's run here, against 31 measured levels of 4d and 5d metals on a site (21 in Si or Ge), this method was 0.17 eV off on average, or 13% of the gap (32% at worst), and mostly too high, where guessing mid-gap is 25% off. Any that it didn't find in the gap (6) count as at its edge. That passed our mark. It gave no value for 2 more. The tests of the method as it's run here weren't blind: the calculation, and our rules for which values count, were refined after results on those cases had been seen, though nothing was fitted to them."}, "values": {"host_band_gap_eV": 1.62, "stable_charges": [1, 0, -1], "transition_levels": [{"charges": "+1/0", "above_valence_band_eV": 1.07, "below_conduction_band_eV": 0.55}, {"charges": "0/-1", "above_valence_band_eV": 1.43, "below_conduction_band_eV": 0.19}], "capture_of_a_carrier": {"check_of_the_relaxation_energy": {"method": "r²SCAN+rVV10 in VASP, on its own structures, corrected for each cell's size", "in_the_first_supercell_at_one_k_point_eV": 0.21, "in_114_atoms_with_four_k_points_eV": 0.22}, "charge_before": 0, "captures": "hole", "zero_phonon_line_eV": 1.07, "relaxation_energy_eV": 0.25, "mean_phonon_energy_meV": 21, "huang_rhys_factor": 11.9, "classical_barrier_to_nonradiative_capture_eV": 0.69, "emission_peak_if_radiative_eV": 0.82, "emission_width_at_300_K_eV": 0.27}}}}, "agreement": "The functionals r²SCAN+rVV10, HSE06 and DD-RSH-CAM agree that this defect can turn positive (a donor level) or negative (an acceptor level), and that it is stable at a charge of +1, 0 and −1. A level counts here however deep it is, and needn't dope the crystal. Of the levels that can be compared, (+1/0) differs most: r²SCAN+rVV10, HSE06 and DD-RSH-CAM put it 72%, 65% and 66% of the way up their gaps, and differ by 7% of the gap. These results aren't independent: the hybrids start from r²SCAN+rVV10's structures and spins, or from each other's, and try no other charge, and r²SCAN+rVV10 takes HSE06's band edges.", "formation_energy_from_the_elements_in_mid_gap": {"about": "The guest comes from its element at 0 K, and any atom that it replaces returns to its own, so no compound limits their chemical potentials. The Fermi level is in the middle of HSE06's gap, and each method has its own lowest charge there. The elements have r²SCAN's structures and magnetic orders in each method, but for weak moments and moves worth under 0.05 eV, and any change that r²SCAN found in a larger supercell is added in each. Unless it's noted otherwise, the r²SCAN and rev-vdW-DF2 values are VASP's, shifted by our DFT code's difference from it on single points in r²SCAN. The HSE06 value comes from the same code and supercells as its levels, with no dispersion forces. The rev-vdW-DF2 value comes from single points in VASP on r²SCAN's structures and spins, at each charge within 0.5 eV of the lowest in r²SCAN. HSE06's and rev-vdW-DF2's formation energies haven't been checked against measurements. HSE06's value rests on elemental Re and W, and a hybrid is poorly suited to a metal with partly filled d bands.", "r²SCAN+rVV10": {"program": "VASP, shifted towards our DFT code", "charge": 1, "energy_eV": 1.55}, "HSE06": {"program": "our DFT code", "charge": 1, "energy_eV": 1.57, "by_charge_with_fermi_level_at_valence_band_top_eV": {"+1": 0.78, "0": 1.82, "−1": 3.19}}, "rev-vdW-DF2": {"program": "VASP, shifted towards our DFT code", "charge": 1, "energy_eV": 1.54}, "agreement": {"on_the_sign": "they agree", "spread_eV": 0.03, "spread_as_percent_of_the_mean_size": 2}}, "explaining_quantities": {"about": "These are for the first supercell, and the charges that came out stable, except those whose energy is only an estimate. Each functional relaxes from the last one's structure, and stops once it's predicted to gain under 8 meV more (16 in r²SCAN, after its first step), so distances may be a few hundredths of an Å off its own minimum, or still the last one's. One k-point can split bonds that should be equal, by as much as 6% for a soft centre in a narrow gap, and so a splitting of that size doesn't show a real distortion. A guest's move off its site may be false too. Orbitals are Kohn–Sham ones at the supercell's one k-point, which misses the band edges, and count from that functional's own valence-band top with no correction for the cell's charge, so they aren't transition levels. The nearest atoms needn't all be bonded.", "host_band_edges_on_r²SCAN+rVV10's_structure_with_the_mean_potentials_aligned": {"r²SCAN+rVV10": {"valence_band_top_eV": 0.0, "conduction_band_bottom_eV": 1.15}, "HSE06": {"valence_band_top_eV": -0.25, "conduction_band_bottom_eV": 1.33}}, "host_static_permittivity_in_r²SCAN_principal_values": [5.4, 13.3, 13.3], "r²SCAN+rVV10": {"moments_and_shares": "within VASP's atomic spheres", "nearest_atoms_of_the_replaced_atom_Å": {"S": [2.4, 2.4, 2.41, 2.41, 2.41, 2.41]}, "by_charge": {"+1": {"no_atom_moved_in_this_functional": true, "nearest_atoms_Å": {"S": [2.38, 2.38, 2.39, 2.39, 2.39, 2.39]}, "guest_off_its_site_Å": 0.0, "largest_move_of_a_host_atom_Å": 0.02, "the_cell's_moment_μB": 0, "highest_filled_orbital": {"eV": -0.39, "percent_on_the_guest": 1}, "lowest_empty_orbital": {"eV": 0.84, "percent_on_the_guest": 34}}, "0": {"no_atom_moved_in_this_functional": true, "nearest_atoms_Å": {"S": [2.37, 2.37, 2.39, 2.4, 2.41, 2.41]}, "guest_off_its_site_Å": 0.13, "largest_move_of_a_host_atom_Å": 0.07, "the_cell's_moment_μB": 1, "moment_on_the_guest_μB": 0.48, "highest_filled_orbital": {"eV": 0.81, "percent_on_the_guest": 34}, "lowest_empty_orbital": {"eV": 1.29, "percent_on_the_guest": 31}}, "-1": {"no_atom_moved_in_this_functional": true, "nearest_atoms_Å": {"S": [2.35, 2.35, 2.41, 2.41, 2.43, 2.43]}, "guest_off_its_site_Å": 0.26, "largest_move_of_a_host_atom_Å": 0.13, "the_cell's_moment_μB": 0, "highest_filled_orbital": {"eV": 1.08, "percent_on_the_guest": 35}, "lowest_empty_orbital": {"eV": 1.58, "percent_on_the_guest": 2}}}}, "HSE06": {"moments_and_shares": "Hirshfeld's and Voronoi's, in our DFT code", "nearest_atoms_of_the_replaced_atom_Å": {"S": [2.39, 2.39, 2.4, 2.4, 2.4, 2.4]}, "by_charge": {"+1": {"no_atom_moved_in_this_functional": true, "nearest_atoms_Å": {"S": [2.37, 2.38, 2.38, 2.38, 2.39, 2.39]}, "guest_off_its_site_Å": 0.0, "largest_move_of_a_host_atom_Å": 0.02, "the_cell's_moment_μB": 0, "highest_filled_orbital": {"eV": -0.44, "percent_on_the_guest": 1}, "lowest_empty_orbital": {"eV": 1.22, "percent_on_the_guest": 27}}, "0": {"nearest_atoms_Å": {"S": [2.35, 2.35, 2.39, 2.39, 2.4, 2.4]}, "guest_off_its_site_Å": 0.14, "largest_move_of_a_host_atom_Å": 0.07, "the_cell's_moment_μB": 1, "moment_on_the_guest_μB": 0.47, "highest_filled_orbital": {"eV": 0.63, "percent_on_the_guest": 26}, "lowest_empty_orbital": {"eV": 1.73, "percent_on_the_guest": 24}}, "-1": {"nearest_atoms_Å": {"S": [2.32, 2.32, 2.41, 2.41, 2.42, 2.42]}, "guest_off_its_site_Å": 0.29, "largest_move_of_a_host_atom_Å": 0.14, "the_cell's_moment_μB": 0, "highest_filled_orbital": {"eV": 0.99, "percent_on_the_guest": 29}, "lowest_empty_orbital": {"eV": 2.03, "percent_on_the_guest": 0}}}}, "DD-RSH-CAM": {"moments_and_shares": "Hirshfeld's and Voronoi's, in our DFT code", "nearest_atoms_of_the_replaced_atom_Å": {"S": [2.39, 2.39, 2.4, 2.4, 2.4, 2.4]}, "by_charge": {"+1": {"nearest_atoms_Å": {"S": [2.37, 2.37, 2.38, 2.38, 2.38, 2.38]}, "guest_off_its_site_Å": 0.0, "largest_move_of_a_host_atom_Å": 0.02, "the_cell's_moment_μB": 0, "highest_filled_orbital": {"eV": -0.43, "percent_on_the_guest": 1}, "lowest_empty_orbital": {"eV": 1.29, "percent_on_the_guest": 26}}, "0": {"nearest_atoms_Å": {"S": [2.35, 2.35, 2.39, 2.39, 2.4, 2.4]}, "guest_off_its_site_Å": 0.14, "largest_move_of_a_host_atom_Å": 0.07, "the_cell's_moment_μB": 1, "moment_on_the_guest_μB": 0.5, "highest_filled_orbital": {"eV": 0.64, "percent_on_the_guest": 25}, "lowest_empty_orbital": {"eV": 1.79, "percent_on_the_guest": 22}}, "-1": {"nearest_atoms_Å": {"S": [2.33, 2.33, 2.41, 2.41, 2.42, 2.42]}, "guest_off_its_site_Å": 0.28, "largest_move_of_a_host_atom_Å": 0.14, "the_cell's_moment_μB": 0, "highest_filled_orbital": {"eV": 1.01, "percent_on_the_guest": 28}, "lowest_empty_orbital": {"eV": 2.07, "percent_on_the_guest": 1}}}}}, "structure": {"host": {"relaxed_in": "r²SCAN+rVV10", "relaxed_by": "our DFT code", "cell": {"a": 3.17, "c": 12.494}, "sites": [["W", "2c", "1/3", "2/3", 0.25], ["S", "4f", "1/3", "2/3", 0.6249]], "starting_structure": "a measured one from the Crystallography Open Database"}, "defect_in_r²SCAN+rVV10": {"supercell_vectors_Å": [[9.511, 0.0, 0.0], [4.756, 8.237, 0.0], [0.0, 0.0, 12.494]], "the_16_nearest_atoms_from_the_guest_by_charge_Å": {"+1": [["S", -1.56, -0.9, 1.55], ["S", -1.56, -0.9, -1.55], ["S", 0.01, 1.82, 1.55], ["S", 1.58, -0.91, -1.55], ["S", 0.0, 1.82, -1.55], ["S", 1.58, -0.91, 1.55], ["W", -3.17, 0.0, 0.0], ["W", 1.59, 2.74, 0.0], ["W", 3.17, 0.0, 0.0], ["W", -1.58, -2.74, 0.0], ["W", -1.59, 2.75, 0.0], ["W", 1.59, -2.75, 0.0], ["S", -3.16, 1.83, -1.56], ["S", 0.01, -3.66, -1.56], ["S", -3.16, 1.83, 1.56], ["S", 0.01, -3.66, 1.56]], "0": [["S", 0.01, 1.76, 1.59], ["S", 0.01, 1.76, -1.59], ["S", -1.53, -1.04, 1.52], ["S", -1.53, -1.04, -1.52], ["S", 1.54, -1.04, -1.52], ["S", 1.54, -1.04, 1.53], ["W", -1.56, 2.63, 0.0], ["W", 1.58, 2.63, 0.0], ["W", -3.16, -0.14, 0.0], ["W", 3.16, -0.14, 0.0], ["W", -1.58, -2.93, 0.0], ["W", 1.58, -2.93, 0.0], ["S", -3.15, 1.69, 1.56], ["S", -3.15, 1.69, -1.56], ["S", 3.17, 1.69, -1.55], ["S", 3.17, 1.7, 1.56]], "-1": [["S", 0.02, 1.68, 1.63], ["S", 0.02, 1.68, -1.64], ["S", -1.47, -1.18, 1.49], ["S", -1.47, -1.19, -1.5], ["S", 1.5, -1.18, -1.5], ["S", 1.5, -1.18, 1.5], ["W", -1.52, 2.52, 0.0], ["W", 1.56, 2.52, 0.0], ["W", -3.13, -0.27, 0.0], ["W", 3.15, -0.28, 0.0], ["W", -1.56, -3.11, 0.0], ["W", 1.58, -3.1, 0.0], ["S", -3.13, 1.56, 1.55], ["S", -3.13, 1.56, -1.55], ["S", 3.16, 1.56, 1.55], ["S", 3.17, 1.56, -1.55]]}}}, "notes": {"on all the methods": ["Charges from +3 to −1 were calculated, in a supercell of 54 atoms whose images lie 9.5 Å apart. There, at one mean-value k-point, away from Γ, VASP relaxed 42 defect structures with PBEsol, and then, with r²SCAN+rVV10, the best at each charge that the defect held. A relaxation stops, often at its first step in the second functional, once it is predicted to gain under 4 meV more in the first or 8 meV in the second (16 after its first step), and that gain is counted. One that runs out of steps may have up to 50 meV left. The size correction (after Kumagai and Oba) uses a static permittivity of 5.4 to 13.3 by axis. That correction takes the crystal as uniform, and served for the search's comparisons of sites, structures and spins in PBEsol and r²SCAN+rVV10, and for relaxation energies. For the formation energies and levels it was then replaced, in each functional and supercell, by a like correction for a Gaussian charge in a stack of dielectric slabs, one for each layer, with 0.8 Å of vacuum between them and the same overall permittivities. That includes a dipole across the nearest gap between layers, whose size was matched to the far atoms' potentials. None of the tests against measurements used the slabs. Of the structures in PBEsol, 20 began from random distortions, at charges of +1, 0 and −1. Where PBEsol left other forms near the best there, the lowest few were relaxed in r²SCAN+rVV10 too. Last, two in PBEsol began from the best structure of a nearby charge. That stage found no clearly lower state that is counted.", "Only the nearest neighbours are listed, so longer bonds may be left out.", "Every value leaves out spin–orbit coupling, which in r²SCAN+rVV10 narrows the host's gap by 0.05 eV (4%). It is strong in the 5d shell of Re, so any level or spin that involves that shell is less sure.", "The host was relaxed with its symmetry kept. On a coarser k-mesh that both codes took, VASP's gap with the supercell's PAW files differs from our DFT code's in HSE06 by +0.033 eV (+2.1%), and in DD-RSH-CAM by +0.042 eV (+2.6%). The conduction-band bottom is set by our DFT code's gap, so depths below it from VASP's cells would change by as much against VASP's own.", "DD-RSH-CAM's share of exact exchange comes from the electronic permittivity in r²SCAN, and wasn't made self-consistent. Fitted to the screening in the random-phase approximation on r²SCAN's bands, its inverse range is 1.40 Å⁻¹.", "The search can still miss a lower structure. In 91 settled defects of a random sample, twelve further random starting structures at each charge that they held lowered the least energy at some Fermi level by over 0.1 eV in 11, in r²SCAN's first supercell. The median of those falls was 0.4 eV (17% of the gap), and the largest 1.9 eV. Counting unstable charges too, 27 of 424 states fell by over 0.1 eV. This record's values include no such further random structures.", "To scale any error here, 0.1 eV is 6.3% of this crystal's gap in HSE06. The tests and other runs of ours that the methods' notes cite mostly used earlier builds of the programs."], "on r²SCAN+rVV10": ["Aligned by the mean electrostatic potential, HSE06's valence-band top lies 0.25 eV below r²SCAN+rVV10's, and its conduction-band bottom 0.19 eV above r²SCAN+rVV10's, whose gap is 1.15 eV with the supercell's settings. Unless it is said below, a deep level stays put while those edges move, so its depth changes by that edge's shift.", "With r²SCAN+rVV10, VASP also relaxed the states that are stable or nearly so in a larger supercell, of 114 atoms whose images lie 13.8 Å apart, and corrected them likewise. That changed their energies by +0.03 eV at +1, +0.05 eV at 0, +0.05 eV at 0 with the electron trapped and +0.01 eV at −1. In that cell they and the perfect crystal were last relaxed with four k-points in place of one, which by itself changed their energies by up to 0.01 eV, except that a state with a trapped or a widely spread carrier kept one, and takes that change from a state without it. The results include those changes, while the structures and the relaxation that follows a capture are the first cell's. Any other charge takes the change of the nearest one that was repeated without a trapped carrier. Counting from the valence-band top, the first cell alone gave (+1/0) at 1.12 eV; (0/−1) at 1.50 eV.", "At a charge of +1, it has 6 S at 2.39 Å, where W had 6 S at 2.41 Å. At a charge of 0, with one unpaired electron and 49% of the atoms' spin on one Re, it has 6 S at 2.37 to 2.41 Å, where W had 6 S at 2.41 Å. At a charge of −1, it has 6 S at 2.35 to 2.43 Å, where W had 6 S at 2.41 Å, and lies 0.3 Å off the site.", "At a charge of 0 the defect can capture a hole from the valence-band top, which frees 1.14 eV. The atoms then move, by 2.3 amu^½ Å in mass-weighted distance, and give 0.21 eV to phonons, so the emission peaks at 0.92 eV. By the forces that set off that motion, the phonons' mean energy is 20 meV, and so the Huang–Rhys factor is 10. That makes the band 0.15 eV wide at half its height in the cold, and 0.25 eV at 300 K. The two states' parabolas cross 1.0 eV up, which is the classical barrier to capture without light. Any error in HSE06's gap passes into these energies. Stiff modes rule the phonons' mean energy, so the Huang–Rhys factor is a lower bound. This isn't the light of a transition within Re's own d or f shells, which wasn't calculated. In our tests of an earlier version of this method in GaN, emission peaks were 0.15 to 0.9 eV too low, or 4 to 26% of its gap.", "Each layer's mean position in its plane was held, since in a supercell one defect can make whole layers slide, as it couldn't in a large crystal. Where Re has a partly filled d or f shell, its levels are less sure, since r²SCAN misplaces such a shell.", "The level (0/−1) lies inside r²SCAN's own conduction band, and would leave the gap if it moved with that edge to HSE06's. The level (0/−1) lies so near the conduction-band bottom that the charge −1 may not be stable.", "The formation energies count from the elements at 0 K, and not from a real growth, since a compound that limits that is held out so that predictions can be checked on it. So they don't tell how readily the defect forms, and may be below zero."], "on HSE06": ["Our DFT code then relaxed the perfect cell and four of the defect's structures in HSE06, on the same lattice but without dispersion forces. The perfect cell's atoms moved by up to 0.01 Å, which gained 0.04 eV, and the defect's structures were given the same moves beforehand. The valence-band top and the gap of 1.59 eV are HSE06's by our DFT code for the crystal's own cell, whose atoms were relaxed likewise, but on a k-mesh and with its symmetry kept. That widened the gap by 0.01 eV.", "At each structure's end our DFT code searched for a lower electronic state, with the net spin free. The atoms were held in that search, so it can miss a state that is lower only once they have moved. For the states that count it found none more than 0.03 eV lower.", "With r²SCAN+rVV10, VASP also relaxed the states that are stable or nearly so in a larger supercell, of 114 atoms whose images lie 13.8 Å apart, and corrected them likewise. That changed their energies by +0.03 eV at +1, +0.05 eV at 0 and +0.01 eV at −1. In that cell they and the perfect crystal were last relaxed with four k-points in place of one, which by itself changed their energies by up to 0.01 eV, except that a state with a trapped or a widely spread carrier kept one, and takes that change from a state without it. HSE06 wasn't run in that cell, and its energies at those charges are given the same changes. Any other charge takes the change of the nearest one that was repeated without a trapped carrier. Where its own electron is spread and not trapped, that state takes the change of the one without it.", "As the Fermi level rises through the gap, the defect's charge goes from +1 to 0, then −1. (+1/0) lies 1.04 eV above the valence-band top and 0.55 eV below the conduction-band bottom. (0/−1) lies 1.37 eV above the valence-band top and 0.22 eV below the conduction-band bottom.", "Counting from the valence-band top, the study from r²SCAN+rVV10's energies, in HSE06's gap of 1.58 eV on r²SCAN's structure, has (+1/0) at 1.14 eV; (0/−1) at 1.47 eV.", "At a charge of +1, it has 6 S at 2.38 Å, where W had 6 S at 2.40 Å. At a charge of 0, with one unpaired electron and 45% of the atoms' spin on one Re, it has 6 S at 2.35 to 2.40 Å, where W had 6 S at 2.40 Å. At a charge of −1, it has 6 S at 2.32 to 2.42 Å, where W had 6 S at 2.40 Å, and lies 0.3 Å off the site.", "The defect's own relaxation in HSE06 gained 0.00 eV at +1, 0.01 eV at 0 and 0.01 eV at −1.", "At a charge of 0 the defect can capture a hole from the valence-band top, which frees 1.04 eV. The atoms then move, by 2.5 amu^½ Å in mass-weighted distance, and give 0.26 eV to phonons, so the emission peaks at 0.78 eV. By the forces that set off that motion, the phonons' mean energy is 21 meV, and so the Huang–Rhys factor is 12. That makes the band 0.17 eV wide at half its height in the cold, and 0.28 eV at 300 K. The two states' parabolas cross 0.60 eV up, which is the classical barrier to capture without light. Any error in HSE06's gap passes into these energies. Stiff modes rule the phonons' mean energy, so the Huang–Rhys factor is a lower bound. This isn't the light of a transition within Re's own d or f shells, which wasn't calculated. This hybrid's light, as it's calculated here, wasn't checked against measurement.", "Each layer's mean position in its plane was held, since in a supercell one defect can make whole layers slide, as it couldn't in a large crystal. Where Re has a partly filled d or f shell, its levels are less sure, since its starting structures and spins come from semilocal functionals, and a hybrid too can misplace such a shell."], "on DD-RSH-CAM": ["Our DFT code then relaxed the perfect cell and four of the defect's structures in DD-RSH-CAM, on the same lattice but without dispersion forces. The perfect cell's atoms moved by up to 0.01 Å, which gained 0.03 eV, and the defect's structures were given the same moves beforehand. The valence-band top and the gap of 1.62 eV are DD-RSH-CAM's by our DFT code for the crystal's own cell, whose atoms were relaxed likewise, but on a k-mesh and with its symmetry kept. That widened the gap by 0.01 eV. DD-RSH-CAM's share of exact exchange falls from 100% at short range to 9% at long range, which is the inverse of the crystal's electronic permittivity, and is half way between at 0.3 Å. Where a band edge is made of d levels whose shell isn't full, DD-RSH-CAM's gap can be far too wide: by 1 to 3 eV in the monoxides from MnO to NiO (Liu et al., 2020, J. Phys.: Condens. Matter 32, 015502). In our tests it is 0.7 eV too wide in TiO₂, whose shell is empty, and in LiCoO₂, whose cobalt has no moment, it is 6.5 eV where HSE06 gives 4.2.", "At each structure's end our DFT code searched for a lower electronic state, with the net spin free. The atoms were held in that search, so it can miss a state that is lower only once they have moved. For the states that count it found none more than 0.03 eV lower.", "With r²SCAN+rVV10, VASP also relaxed the states that are stable or nearly so in a larger supercell, of 114 atoms whose images lie 13.8 Å apart, and corrected them likewise. That changed their energies by +0.03 eV at +1, +0.05 eV at 0 and +0.01 eV at −1. In that cell they and the perfect crystal were last relaxed with four k-points in place of one, which by itself changed their energies by up to 0.01 eV, except that a state with a trapped or a widely spread carrier kept one, and takes that change from a state without it. DD-RSH-CAM wasn't run in that cell, and its energies at those charges are given the same changes. Any other charge takes the change of the nearest one that was repeated without a trapped carrier. Where its own electron is spread and not trapped, that state takes the change of the one without it.", "As the Fermi level rises through the gap, the defect's charge goes from +1 to 0, then −1. (+1/0) lies 1.07 eV above the valence-band top and 0.55 eV below the conduction-band bottom. (0/−1) lies 1.43 eV above the valence-band top and 0.19 eV below the conduction-band bottom.", "Counting from the valence-band top, the study from r²SCAN+rVV10's energies, in HSE06's gap of 1.6 eV, has (+1/0) at 1.14 eV; (0/−1) at 1.47 eV. That puts (+1/0) 0.44 eV and (0/−1) 0.11 eV below HSE06's conduction-band bottom.", "At a charge of +1, it has 6 S at 2.38 Å, where W had 6 S at 2.40 Å. At a charge of 0, with one unpaired electron and 46% of the atoms' spin on one Re, it has 6 S at 2.35 to 2.40 Å, where W had 6 S at 2.40 Å. At a charge of −1, it has 6 S at 2.33 to 2.42 Å, where W had 6 S at 2.40 Å, and lies 0.3 Å off the site.", "The defect's own relaxation in DD-RSH-CAM gained 0.00 eV at +1, 0.00 eV at 0 and 0.01 eV at −1.", "At a charge of 0 the defect can capture a hole from the valence-band top, which frees 1.07 eV. The atoms then move, by 2.5 amu^½ Å in mass-weighted distance, and give 0.25 eV to phonons, so the emission peaks at 0.82 eV. By the forces that set off that motion, the phonons' mean energy is 21 meV, and so the Huang–Rhys factor is 12. That makes the band 0.17 eV wide at half its height in the cold, and 0.27 eV at 300 K. The two states' parabolas cross 0.69 eV up, which is the classical barrier to capture without light. Any error in DD-RSH-CAM's gap passes into these energies. Stiff modes rule the phonons' mean energy, so the Huang–Rhys factor is a lower bound. This isn't the light of a transition within Re's own d or f shells, which wasn't calculated. This hybrid's light, as it's calculated here, wasn't checked against measurement.", "Each layer's mean position in its plane was held, since in a supercell one defect can make whole layers slide, as it couldn't in a large crystal. Where Re has a partly filled d or f shell, its levels are less sure, since its starting structures and spins come from semilocal functionals, and a hybrid too can misplace such a shell."]}, "run_times": ["HSE06 single point, with a search for lower states, in our DFT code (54 atoms): 169 s on 8 vCPUs (AMD EPYC).", "HSE06 relaxation, with a search for lower states, in our DFT code (54 atoms): 97 s on 8 vCPUs (AMD EPYC).", "HSE06 band edges of the host in our DFT code (6 atoms): 5 s on 16 vCPUs (AMD EPYC).", "HSE06 relaxation of the host's own cell in our DFT code (6 atoms): 15 s on 8 vCPUs (AMD EPYC).", "HSE06 band edges of the host in our DFT code (6 atoms): 19 s on 8 vCPUs (AMD EPYC).", "HSE06 relaxation, with a search for lower states, in our DFT code, 4 runs (54 atoms): 15 to 19 s each on one H200.", "DD-RSH-CAM single point, with a search for lower states, in our DFT code (54 atoms): 373 s on 8 vCPUs (AMD EPYC).", "DD-RSH-CAM relaxation, with a search for lower states, in our DFT code (54 atoms): 121 s on 8 vCPUs (AMD EPYC).", "DD-RSH-CAM band edges of the host in our DFT code (6 atoms): 8 s on 16 vCPUs (AMD EPYC).", "DD-RSH-CAM relaxation of the host's own cell in our DFT code (6 atoms): 13 s on 8 vCPUs (AMD EPYC).", "DD-RSH-CAM band edges of the host in our DFT code (6 atoms): 12 s on 8 vCPUs (AMD EPYC).", "DD-RSH-CAM relaxation, with a search for lower states, in our DFT code, 4 runs (54 atoms): 23 to 31 s each on one H200.", "HSE06 single point, with a search for lower states, in our DFT code (54 atoms): 9 s on one H200.", "DD-RSH-CAM single point, with a search for lower states, in our DFT code (54 atoms): 12 s on one H200.", "HSE06 single point of a reference in our DFT code, 2 runs (1 to 2 atoms): 14 to 20 s each on 8 vCPUs (AMD EPYC).", "r²SCAN+rVV10 single point, with a search for lower states, in our DFT code, 4 runs (54 atoms): 61 to 121 s each on 8 vCPUs (AMD EPYC, Intel Xeon).", "r²SCAN+rVV10 single point of a reference in our DFT code, 2 runs (1 to 2 atoms): 6 to 7 s each on 8 vCPUs (AMD EPYC, Intel Xeon).", "G₀W₀ of the host in our DFT code (6 atoms): 23 s on 16 vCPUs (Intel Xeon).", "G₀W₀ of a doped supercell in our DFT code, 2 runs (54 atoms): 57 to 117 s each on 16 vCPUs (AMD EPYC, AMD EPYC 9755)."]}